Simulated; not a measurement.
{"formula": "TlBa2O3Br", "space_group": "P4/nmm", "property": "electric field gradients and quadrupole couplings", "method": {"name": "r²SCAN", "program": "dft", "known_error": "In our tests on 74 crystals, 83 quadrupole couplings of various elements lay typically 10% from the measured ones, and within 25% four times in five, though small ones can be far off."}, "notes": ["The gradients are for atoms at rest. Vzz is the tensor's principal value of largest size. A coupling is the size of eQVzz/h, for the isotope's tabulated quadrupole moment Q (Stone, IAEA, INDC(NDS)-0833, 2021). A site's number counts its element's sites in the structure's order.", "Spin–orbit coupling is left out, which can move the gradients at and beside Tl. In our tests it moved some heavy elements' by next to nothing, and Bi's in Bi₂Se₃ by over half.", "We haven't compared a gradient at Tl with measurement, so the known error doesn't cover it."], "caution": "The crystal's structure or ground state is in some doubt; see the notes after the results.", "structure": {"origin_choice": 2, "cell": {"a": 4.375, "c": 15.481}, "sites": [["Tl", "2c", 0.25, 0.25, 0.2074], ["Ba", "2c", 0.25, 0.25, 0.6585], ["Ba", "2c", 0.25, 0.25, 0.9065], ["Br", "2c", 0.25, 0.25, 0.4244], ["O", "2c", 0.25, 0.25, 0.0668], ["O", "4f", 0.75, 0.25, 0.2323]], "relaxed_in": "r²SCAN", "starting_structure": "a calculated one, made by putting other elements into a structure from the Materials Project or the Crystallography Open Database and relaxing it with the learned potential PET-OMat"}, "values": {"sites": {"Tl": {"Vzz_1e21_V_per_m2": 6.66, "asymmetry": 0.0}, "Ba1": {"Vzz_1e21_V_per_m2": 1.15, "asymmetry": 0.0, "isotope": "137Ba", "quadrupole_coupling_size_MHz": 6.59, "highest_NQR_line_MHz": 3.29}, "Ba2": {"Vzz_1e21_V_per_m2": -11.5, "asymmetry": 0.0, "isotope": "137Ba", "quadrupole_coupling_size_MHz": 65.9, "highest_NQR_line_MHz": 32.9}, "Br": {"Vzz_1e21_V_per_m2": 3.4, "asymmetry": 0.0, "Vzz_axis": "along c (along its bonds to Ba and Tl)", "isotope": "79Br", "quadrupole_coupling_size_MHz": 25.4, "highest_NQR_line_MHz": 12.7}, "O1": {"Vzz_1e21_V_per_m2": 5.71, "asymmetry": 0.0, "isotope": "17O", "quadrupole_coupling_size_MHz": 3.54, "highest_NQR_line_MHz": 1.06}, "O2": {"Vzz_1e21_V_per_m2": 11.3, "asymmetry": 0.15, "isotope": "17O", "quadrupole_coupling_size_MHz": 7.0, "highest_NQR_line_MHz": 2.09}}}, "ground_state": {"method": "r²SCAN", "program": "dft", "energy_above_hull_meV_per_atom": 17, "magnetic_order": "none"}, "notes_on_the_results": {"notes": ["By Löwdin's projections, Br's p orbital along the axis of Vzz holds 1.78 electrons, and the two across it 1.80 each on average. These counts move charge from anions to cations, so they compare only between sites with like neighbours, and to about 0.03 electron. In our tests an imbalance of under 0.2 electron followed the gradient poorly.", "The remaining notes are on the crystal's structure and ground state.", "The crystal lies 17 meV per atom above another structure of this formula, one from our own calculations in space group P6_3/mmc.", "In r²SCAN, a gap as narrow as this crystal's is often half the real one, or less."]}, "run_times": {"this_property": ["r²SCAN single point with electric field gradients (14 atoms, 144 k-points): 20 s on 4 vCPUs (Intel Xeon).", "r²SCAN single point (14 atoms, 144 k-points): 27 s on 4 vCPUs (Intel Xeon).", "Together these used 3.1 vCPU-minutes."]}}